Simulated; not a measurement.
{"formula": "NiBrCl", "space_group": "Pmn2_1", "property": "one free layer's structure and bands, and the energy to peel it off the crystal", "method": {"name": "r²SCAN+U+rVV10 (U = 2.4 eV on Ni), with HSE06 for the gap that is marked so", "program": "dft", "known_error": "Layers with moments or a Hubbard U are all but untested against measurement, and in our tests of r²SCAN+rVV10 on others its exfoliation energies lay within the wide scatter of measurements for three crystals and 35% under the one measurement for a fourth, the gaps of 11 monolayers were on average a fifth narrower than tunnelling spectra give on a substrate (which itself narrows them), and the ionisation energies of three dichalcogenides were within 0.15 eV of the usual values on a substrate, so that with the narrow gaps their affinities came out 0.4 to 0.6 eV too large, while wide-gap BN's ionisation energy was 1.5 eV too small. Those tests were all without HSE06."}, "notes": ["X lies along the layer's a, and Y along its b.", "Here k is in the reciprocal vectors of the layer's cell.", "The layer's gap and levels depend on the Hubbard U, and on the program: in our tests on three such layers, two programs' gaps differed by 0.03 to 0.5 eV.", "The layer's values leave out spin–orbit coupling.", "The free layer keeps the order of spins that it has within the crystal, though the crystal as a whole is antiferromagnetic, and no other was tried.", "The shortest contact between the crystal's layers is Br–Cl.", "The layer was relaxed with about 14 Å of vacuum between its images, keeping its symmetry, and wasn't tested for distortions or unstable vibrations. Its cell is converged to about 0.3% by its stress, with any steps made between relaxations in fixed cells.", "The space group and the ground state are the bulk crystal's, as are the sizes of the errors in the later notes, though their warnings about the method hold for the layer too.", "The remaining notes are on the crystal's structure and ground state.", "In our tests on five chlorides and bromides, the gap in r²SCAN with a U was up to 1.5 eV too narrow.", "r²SCAN+U+rVV10 can choose the wrong magnetic order, or give one to a crystal that really has none."], "caution": "Some of these results are doubtful; see the notes after them.", "structure": {"free_layer": {"layer_group_in_its_standard_setting": "p2_1/m11", "cell": {"a": 3.57, "b": 6.161, "gamma": 90.0}, "columns": ["element", "x", "y", "height_Å", "moment_within_its_sphere_μB"], "atoms": [["Ni", 0.25, 0.7442, 0.0, 1.64], ["Ni", 0.75, 0.2558, 0.0, 1.64], ["Br", 0.25, 0.0831, -1.457, 0.14], ["Br", 0.75, 0.9169, 1.457, 0.14], ["Cl", 0.75, 0.5834, -1.307, 0.13], ["Cl", 0.25, 0.4166, 1.307, 0.13]], "relaxed_in": "r²SCAN+U+rVV10 (U = 2.4 eV on Ni)"}, "bulk_crystal": {"cell": {"a": 3.57, "b": 6.161, "c": 11.938}, "sites": [["Ni", "2a", 0, 0.0647, -0.0004], ["Ni", "2a", 0, 0.4235, 0.5], ["Br", "2a", 0, 0.4035, 0.8783], ["Br", "2a", 0, 0.7631, 0.6216], ["Cl", "2a", 0, 0.0956, 0.3902], ["Cl", "2a", 0, 0.7376, 0.1093]], "relaxed_in": "r²SCAN+U+rVV10 (U = 2.4 eV on Ni)", "starting_structure": "a calculated one from the Open Quantum Materials Database"}}, "values": {"exfoliation_energy_meV_per_Å2": 14.0, "exfoliation_energy_meV_per_atom": 51, "layer_band_gap_eV": 2.66, "layer_gap_is_direct": false, "layer_least_direct_gap_within_one_spin_eV": 3.33, "layer_valence_top_at": "Y", "layer_conduction_bottom_at": "a point near k = (0.22, 0.25)", "layer_band_gap_hse06_eV": 3.59, "layer_ionisation_energy_eV": 7.14, "layer_electron_affinity_eV": 4.48, "layer_magnetic_order": "ferromagnetic", "layer_net_moment_μB_per_formula_unit": 2.0, "layer_thickness_between_outermost_nuclei_Å": 2.91, "layer_strain_when_freed_percent": 0.0, "layer_spacing_in_the_crystal_Å": 5.97, "shortest_contact_between_layers_Å": 3.77}, "ground_state": {"method": "r²SCAN+U+rVV10", "program": "dft", "energy_above_hull_meV_per_atom": 5, "magnetic_order": "antiferromagnetic"}, "notes_on_the_results": {"notes": ["The edges of the layer's gap belong to opposite spins.", "Where the edges lie is less sure than the gap, since other valleys may come close.", "In HSE06, by the DFT code, at the same positions and without spin–orbit coupling, the layer's gap is 3.59 eV. The crystal's gap in HSE06 is 3.60 eV."]}, "run_times": {"this_property": ["r²SCAN+U+rVV10 single point, 5 runs (12 atoms, 84 k-points, spin-polarised): 9 to 33 s each on 16 vCPUs, summing to 80 s.", "r²SCAN+U+rVV10 single point, 2 runs (6 atoms, 28 k-points, spin-polarised, cell with vacuum): 10 to 50 s each on 4 vCPUs.", "r²SCAN+U+rVV10 relaxation in a fixed cell, 3 runs (6 atoms, 28 k-points, spin-polarised, cell with vacuum, 4 steps): 6 to 13 s each on 16 vCPUs, summing to 31 s.", "r²SCAN+U+rVV10 single point with band energies, 2 runs (6 atoms, 28 k-points, spin-polarised, cell with vacuum): 18 s (bands at 66 k-points) and 21 s (bands at 49 k-points) on 16 vCPUs (Intel Xeon).", "HSE06 single point with band energies, 2 runs (spin-polarised): 17 s (6 atoms, 18 k-points, bands at 6 k-points, cell with vacuum) and 80 s (12 atoms, 30 k-points, bands at 7 k-points) on 16 vCPUs.", "Together these used 70 vCPU-minutes."]}}